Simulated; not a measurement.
{"series": "Permittivity and gap: perovskite BaTiO₃ with 1 Mg for Ti in 8 formula units, made neutral, in the lowest arrangement found, stress-free", "what_changes": "what makes it neutral", "about": "These values are gathered from the members' own records, and the series may have further members that aren't given here. A pair of members is compared in the methods that have both. The methods disagree on it if two put it in opposite orders, each by more than any stated margin, and it's otherwise too close to tell if one is within that margin. Signs are counted likewise. A percentage is null where the mean size is within the margin. Agreement between methods doesn't show that they're right.", "quantities": [{"quantity": "1000 over the mean static permittivity", "methods_and_checks": ["DFT in VASP at 0 K, in small ordered cells, from structures that the learned potential PET-MAD proposed. Each functional has its own relaxations. A ferroelectric cell's permittivity is that of one frozen domain. So a dopant or strain that makes it more polar can lower it here, and yet raise it at room temperature, by bringing the Curie point nearer. No such permittivity has a check against measurements. Of the checks against measurements that bear on such cells, r²SCAN+rVV10 passed 2 and missed 3, as the members' records say. It missed the check of changes with doping and alloying. A doped cell is one arrangement in one shape of cell, either of which can decide the sign of a change."], "agreement": {"margin": 0.4, "all methods": {"on_each_pair's_order": {"agree": 7, "disagree": 0, "too_close_to_tell": 3}}, "PBEsol against r²SCAN+rVV10": {"on_each_pair's_order": {"agree": 7, "disagree": 0, "too_close_to_tell": 3}, "mean_difference": -1.68, "mean_absolute_difference_as_percent_of_the_mean_size": 12.5}}}, {"quantity": "the permittivity between fields of ±1 MV/cm along the most polarisable axis", "methods_and_checks": ["DFT in VASP at 0 K, in small ordered cells, from structures that the learned potential PET-MAD proposed. Each functional has its own relaxations. Of the checks against measurements that bear on such cells, r²SCAN+rVV10 passed none and missed 1, as the members' records say. A doped cell is one arrangement in one shape of cell, either of which can decide the sign of a change."], "agreement": {"margin": 5.0, "all methods": {"on_each_pair's_order": {"agree": 7, "disagree": 2, "too_close_to_tell": 1}}, "PBEsol against r²SCAN+rVV10": {"on_each_pair's_order": {"agree": 9, "disagree": 0, "too_close_to_tell": 1}, "mean_difference": 1.9, "mean_absolute_difference_as_percent_of_the_mean_size": 1.5}}}, {"quantity": "the gap, in eV", "methods_and_checks": ["DFT in VASP at 0 K, in small ordered cells, from structures that the learned potential PET-MAD proposed. Each functional has its own relaxations, but for the hybrids and any G₀W₀, which are on the r²SCAN+rVV10 structures. Of the checks against measurements that bear on such cells, HSE06 passed 1 and missed none, as the members' records say. A doped cell is one arrangement in one shape of cell, either of which can decide the sign of a change."], "agreement": {"margin": 0.02, "all methods": {"on_each_pair's_order": {"agree": 8, "disagree": 1, "too_close_to_tell": 1}}, "PBEsol against r²SCAN+rVV10": {"on_each_pair's_order": {"agree": 9, "disagree": 0, "too_close_to_tell": 1}, "mean_difference": -0.372, "mean_absolute_difference_as_percent_of_the_mean_size": 15.6}, "HSE06 against r²SCAN+rVV10": {"on_each_pair's_order": {"agree": 9, "disagree": 0, "too_close_to_tell": 1}, "mean_difference": 1.09, "mean_absolute_difference_as_percent_of_the_mean_size": 45.7}, "dielectric-dependent hybrid against r²SCAN+rVV10": {"on_each_pair's_order": {"agree": 8, "disagree": 0, "too_close_to_tell": 2}, "mean_difference": 1.2, "mean_absolute_difference_as_percent_of_the_mean_size": 50.0}}}]}